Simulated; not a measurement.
{"formula": "VCr3Rh4", "space_group": "I4/mmm", "property": "magnetic ordering temperature, exchange couplings and magnons", "method": {"name": "r²SCAN linear response, with a classical Monte Carlo", "program": "The DFT code and UppASD 6.0.2"}, "notes": ["The spins are turned slightly, with all the electrons free to relax, and the energy is mapped on E = −Σ J e·e over pairs of unit vectors, so a positive J favours parallel spins.", "The Curie–Weiss temperature is much rougher than an ordering temperature, and can have the wrong sign where couplings compete.", "A coupling's neighbours are the number of such pairs that an atom of its first site has, on average.", "An element's sites are numbered as they come in the structure.", "The remaining notes are on the crystal's structure and ground state.", "r²SCAN puts the magnetic metals Cr, Fe and Co too low in energy beside many of their compounds, so one that has been made can seem unstable, most of all where that element is among its competing phases.", "r²SCAN can give a metal moments that are too large, or that the real one lacks, and can choose the wrong order.", "r²SCAN's large moments on Cr made several metals' volumes over 5% too large in our tests."], "caution": "Some of these results are doubtful; see the notes after them.", "structure": {"cell": {"a": 3.869, "c": 14.54}, "sites": [["V", "2a", 0, 0, 0], ["Cr", "2b", 0, 0, 0.5], ["Cr", "4e", 0, 0, 0.2502], ["Rh", "8g", 0, 0.5, 0.1217]], "relaxed_in": "r²SCAN", "starting_structure": "a calculated one from the Alexandria database"}, "values": {"neel_temperature_K": 750, "mean_field_temperature_K": 1240, "curie_weiss_temperature_K": -1040, "model_keeps_the_order": true, "magnon_bandwidth_meV": null, "mean_spins_with_what_they_induce_μB": {"V": 0.67, "Cr1": 2.86, "Cr2": 2.85}, "chief_couplings": [{"pair": "V–Cr1", "distance_Å": 2.74, "neighbours": 4, "spins": "opposed", "J_meV": -12.4}, {"pair": "Cr2–Cr2", "distance_Å": 2.74, "neighbours": 4, "spins": "opposed", "J_meV": -79.9}, {"pair": "Cr2–Cr2", "distance_Å": 3.87, "neighbours": 4, "spins": "parallel", "J_meV": -9.8}, {"pair": "Cr2–Cr2", "distance_Å": 7.27, "neighbours": 1, "spins": "parallel", "J_meV": 8.9}, {"pair": "Cr2–Cr2", "distance_Å": 7.27, "neighbours": 1, "spins": "parallel", "J_meV": -2.7}, {"pair": "Cr1–Cr2", "distance_Å": 3.63, "neighbours": 2, "spins": "parallel", "J_meV": -11.4}, {"pair": "Cr1–Cr2", "distance_Å": 4.55, "neighbours": 8, "spins": "opposed", "J_meV": -12.2}, {"pair": "Cr1–Cr2", "distance_Å": 5.31, "neighbours": 8, "spins": "parallel", "J_meV": 13.3}, {"pair": "V–Cr2", "distance_Å": 3.64, "neighbours": 2, "spins": "parallel", "J_meV": -11.6}, {"pair": "V–V", "distance_Å": 3.87, "neighbours": 4, "spins": "parallel", "J_meV": 0.07}, {"pair": "Cr1–Cr1", "distance_Å": 3.87, "neighbours": 4, "spins": "parallel", "J_meV": -17.9}]}, "ground_state": {"method": "r²SCAN", "program": "dft", "energy_above_hull_meV_per_atom": 38, "magnetic_order": "antiferromagnetic"}, "notes_on_the_results": {"notes": ["In this calculation it is a metal.", "All of one atom's couplings add up to: V +63.3, Cr1 +114, Cr2 +368 meV. In such a sum each counts as positive where it favours this order. The model fades them out between 12 and 24 Å, and each sum is of the faded ones, though the chief couplings are given whole. In the model, parallel spins lie 229 meV per spin above this order, with the structure held.", "This order isn't quite stable in the model, but cooling it in UppASD finds nothing that is lower by a thousandth of its energy. But the DFT code, with all the couplings that its k-mesh gives and none faded out, warned that the order is unstable. So it is doubtful that the order holds, though the model keeps it.", "Couplings that oppose this order cancel 40% of those that favour it. The Monte Carlo's figure is sensitive to errors in that share.", "Since this order isn't stable in the model, it has no magnons.", "The response is on a k-mesh of 400 points, with a smearing of 0.1 eV.", "A metal's distant couplings converge slowly. In our test on 142 metals of up to 16 atoms, by the force theorem, a k-mesh 1.5 times as fine, with the couplings faded out by 36 Å, changed the mean-field temperature by a median 1%. It changed those stiffnesses and magnon speeds that we would give as values by a median 3%, and one in ten by over 14%, and it reversed the order's stability against small turns in 9 of the metals."]}, "run_times": {"this_property": ["r²SCAN single point (16 atoms, 64 k-points, spin-polarised, light settings): 8 s on 4 vCPUs (Intel Xeon).", "r²SCAN single point with exchange couplings (16 atoms, 400 k-points, spin-polarised): 7.7 min on 16 vCPUs (Intel Xeon).", "UppASD, classical Heisenberg Monte Carlo temperature scan with the model's ground state (8 spins and 8,528 couplings per cell, supercells of some thousands of spins): 9.8 min on 4 vCPUs (Intel Xeon).", "Together these used 2.7 vCPU-hours."]}}